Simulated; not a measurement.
{"formula": "ZrGeTe4", "space_group": "Cmc2_1", "property": "each d shell's own U and V, and the gap and moments with them", "method": {"name": "linear response for U and V, starting from the crystal as relaxed in r²SCAN+rVV10", "program": "dft", "settings": {"element": "Zr"}, "run_in": "PBEsol+U+V", "as_run": ["The DFT code calculated U and V by linear response in PBEsol, without spin and with no atom moved, and repeated that until they were self-consistent."], "by_quantity": ["band gap: PBEsol with its own U and V"], "in_general": "U, the repulsion within a d shell, and V, that with the ligands' p shells, come from their occupations' response to shifted levels, self-consistently in PBEsol, on the ground state's structure and magnetic order. A U belongs to its functional and orbitals, here the 2+ ions'. Gaps missed measured ones by 0.7 eV on average. A 3d oxide's valence top can be falsely O p, as in LiCoO₂. The DFT code calculates the states, their responses and each U and V. Our own scripts take means, gaps and orbitals' shares from its outputs, and the middle of any V that it gives only as a range.", "caveats": ["U and V are calculated, but the orbitals on which they act were chosen here partly for giving gaps nearer to some measured ones, perhaps including this crystal's."]}, "notes": ["The DFT code calculated U and V by linear response in PBEsol, without spin and with no atom moved, and repeated that until they were self-consistent."], "values": {"mean_U_by_linear_response_in_eV": 3.01, "mean_V_to_the_ligands_by_linear_response_in_eV": 0.27, "band_gap_by_PBEsol+U+V_in_eV": 0.42, "largest_moment_of_an_atom_by_PBEsol+U+V_in_μB": 0, "d_share_of_the_valence-band_top_by_PBEsol+U+V_in_%": 13}, "structure": {"cell": {"a": 4.007, "b": 16.194, "c": 11.078}, "sites": [["Zr", "4a", 0, 0.1529, 0], ["Ge", "4a", 0, 0.2716, 0.1911], ["Te", "4a", 0, 0.1208, 0.7264], ["Te", "4a", 0, 0.2217, 0.4233], ["Te", "4a", 0, 0.3994, 0.6859], ["Te", "4a", 0, 0.4815, 0.4698]], "relaxed_in": "r²SCAN+rVV10", "starting_structure": "a measured one from the Crystallography Open Database"}, "notes_on_the_results": {"notes": ["U: Zr 3.01 eV. V: Zr–Te 0.23 to 0.33 eV at 2.98 Å and 0.27 eV at 3.07 Å, with 0.25 eV at lengths between.", "Raising the d levels of one Zr atom drives electrons out of its shell at 0.772 per eV with the potential held, and at 0.240 once the other electrons have responded. U is roughly the difference of those two rates' reciprocals.", "Occupations of the natural d orbitals, out of 1: Zr, 2.55 electrons, 0.32, 0.30, 0.28, 0.26, 0.12 of each spin.", "Band gap: U and V give 0.42 eV, the same U alone gives 0.40 eV, and plain PBEsol gives 0.22 eV.", "Within 0.3 eV of the k-mesh's band edges, the valence band is 79% Te p and 13% Zr d, and the conduction band 53% Te p, 24% Zr d and 23% other orbitals. Here d is counted on the 2+ ions' orbitals, and the other orbitals are all the rest, such as s bands and the other cations' empty shells."]}, "run_times": {"this_calculation": ["PBEsol+U+V self-consistent Hubbard parameters by DFPT with ground states and bands (12 atoms, 6 k-points, 6-point q-mesh): 3.3 min on 16 vCPUs (AMD EPYC)."]}}